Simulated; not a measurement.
{"formula": "CsI2", "space_group": "I4/mmm", "property": "electric field gradients and quadrupole couplings", "method": {"name": "r²SCAN+rVV10", "program": "dft", "known_error": "In our tests on 74 crystals, 83 quadrupole couplings of various elements lay typically 10% from the measured ones, and within 25% four times in five, though small ones can be far off."}, "notes": ["The gradients are for atoms at rest. Vzz is the tensor's principal value of largest size. A coupling is the size of eQVzz/h, for the isotope's tabulated quadrupole moment Q (Stone, IAEA, INDC(NDS)-0833, 2021). A site's number counts its element's sites in the structure's order.", "Spin–orbit coupling is left out, which can move the gradients at and beside I. In our tests it moved some heavy elements' by next to nothing, and Bi's in Bi₂Se₃ by over half.", "The remaining notes are on the crystal's structure and ground state.", "The gap of a halide in r²SCAN+rVV10 is typically 25 to 35% too narrow, by our tests.", "With spin–orbit coupling a gap in r²SCAN+rVV10 is usually too narrow, so it needn't be nearer the real one than the gap without."], "values": {"sites": {"Cs": {"Vzz_1e21_V_per_m2": 2.12, "asymmetry": 0.0, "isotope": "133Cs", "quadrupole_coupling_size_MHz": 0.176, "highest_NQR_line_MHz": 0.038}, "I1": {"Vzz_1e21_V_per_m2": 32.7, "asymmetry": 0.0, "Vzz_axis": "along c (towards a neighbouring I)", "isotope": "127I", "quadrupole_coupling_size_MHz": 544, "highest_NQR_line_MHz": 163}, "I2": {"Vzz_1e21_V_per_m2": 103, "asymmetry": 0.0, "Vzz_axis": "along c (towards a neighbouring I)", "isotope": "127I", "quadrupole_coupling_size_MHz": 1720, "highest_NQR_line_MHz": 516}}}, "structure": {"cell": {"a": 5.073, "c": 24.165}, "sites": [["Cs", "4e", 0, 0, 0.1429], ["I", "4e", 0, 0, 0.3048], ["I", "4e", 0, 0, 0.4401]], "relaxed_in": "r²SCAN+rVV10", "starting_structure": "a calculated one, made by putting other elements into a structure from the Materials Project or the Crystallography Open Database and relaxing it with the learned potential PET-OMat"}, "ground_state": {"method": "r²SCAN+rVV10", "program": "dft", "energy_above_hull_meV_per_atom": 38, "magnetic_order": "none"}, "notes_on_the_results": {"notes": ["By Löwdin's projections, I1's p orbital along the axis of Vzz holds 1.63 electrons, and the two across it 1.82 each on average; I2's p orbital along the axis of Vzz holds 1.25 electrons, and the two across it 1.91 each on average. These counts move charge from anions to cations, so they compare only between sites with like neighbours, and to about 0.03 electron. In our tests such counts followed large changes of a gradient, but not always those of about 10%."]}, "run_times": {"this_property": ["r²SCAN+rVV10 single point with electric field gradients (6 atoms, 128 k-points): 26 s on 4 vCPUs (Intel Xeon).", "r²SCAN+rVV10 single point (6 atoms, 128 k-points): 36 s on 4 vCPUs (Intel Xeon).", "Together these used 4.1 vCPU-minutes."]}}